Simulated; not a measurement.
{"formula": "Cu3VTe3S", "space_group": "R3m", "property": "point defect", "of": {"defect": "Cr on Cu's site"}, "method": {"name": "HSE06 supercell at one k-point, with the atoms held where r²SCAN left them after a search in PBEsol, and corrected for its size", "program": "VASP 6.6.1, with our DFT code for the band gap and the permittivities, and pydefect 0.10.1 for the correction", "known_error": "Twelve levels of V to Ni in five semiconductors, none an oxide or halide, lay 0.2 eV too near the valence band on average and up to 0.75."}, "notes": ["Charges from +3 to −1 were calculated, in a supercell of 48 atoms whose images lie 9.9 Å apart. There, at one mean-value k-point, away from Γ, VASP relaxed 28 defect structures with PBEsol, and then, with r²SCAN, the best at each charge that the defect held. A relaxation stops, often at its first step in the second functional, once it is predicted to gain under 4 meV more in the first or 8 meV in the second, and that gain is counted. One that runs out of steps may have up to 50 meV left. The size correction (after Kumagai and Oba) uses a static permittivity of 9.6 to 10.3 by axis.", "Where Cr has a partly filled d or f shell, its levels are less sure, since its structures and spins come from semilocal functionals, and a hybrid too can misplace such a shell.", "Only the nearest neighbours are listed, so longer bonds may be left out.", "The remaining notes are on the crystal's structure and ground state.", "r²SCAN puts Cu's and Ag's filled d levels too high, so such a compound's gap is typically 0.6 to 1.1 eV too narrow, and can close."], "structure": {"cell": {"a": 8.055, "c": 10.308}, "sites": [["Cu", "9b", 0.1599, 0.8401, 0], ["V", "3a", 0, 0, 0.1677], ["Te", "9b", 0.1727, 0.8273, 0.2496], ["S", "3a", 0, 0, 0.9538]], "relaxed_in": "r²SCAN", "starting_structure": "a calculated one, made by putting other elements into a structure from the Materials Project or the Crystallography Open Database and relaxing it with the learned potential PET-OMat"}, "values": {"host_band_gap_eV": 1.05}, "ground_state": {"method": "r²SCAN", "program": "our DFT code", "energy_above_hull_meV_per_atom": 3, "magnetic_order": "none"}, "notes_on_the_results": {"notes": ["VASP then ran HSE06 on four of the defect's structures and on the perfect cell, with the atoms held. Those are the states that were stable in r²SCAN or might become so, with any other spin that lay lowest in PBEsol but that neither of the two could hold, and the hybrid hasn't tested any other charge. The valence-band top is the perfect cell's highest level, moved by r²SCAN's step from its k-point to the true top, and the gap of 1.0 eV is HSE06's by our DFT code. These values leave out spin–orbit coupling, which narrows the ground state's gap by 0.04 eV.", "As the Fermi level rises through the gap, the defect's charge goes from 0 to −1. (0/−1) lies 0.64 eV above the valence-band top and 0.41 eV below the conduction-band bottom. No positive state was found to be stable in the gap (though the crossing (+1/0) lies only 0.12 eV inside the valence band).", "Counting from the valence-band top, the study from r²SCAN's energies, in the same gap, has (+1/0) at 0.03 eV; (0/−1) at 0.85 eV.", "At a charge of 0, with five unpaired electrons and 47% of the atoms' spin on one Cr, it has 1 S at 2.35 Å and 3 Te at 2.67 to 2.71 Å, where Cu had 1 S at 2.28 Å and 3 Te at 2.57 Å. At a charge of −1, with four unpaired electrons and 50% of the atoms' spin on one Cr, it has 1 S at 2.34 Å, 3 Te at 2.67 to 2.71 Å and 1 V at 2.82 Å, where Cu had 1 S at 2.28 Å, 3 Te at 2.57 Å and 1 V at 2.82 Å.", "In HSE06 some of the charge is in a band at a charge of +3, so that state is left out."]}, "run_times": {"this_property": ["Our DFT code, HSE06 single point with band energies (8 atoms, 108 k-points, bands at 5 k-points): 1.9 min on 16 vCPUs (Intel Xeon).", "Our DFT code, HSE06 single point (8 atoms, 108 k-points): 52 s on 16 vCPUs (Intel Xeon).", "Our DFT code, r²SCAN single point with band energies (8 atoms, 108 k-points, bands at 4 k-points): 13 s on 4 vCPUs (Intel Xeon).", "Our DFT code, r²SCAN DFPT Γ-point phonons, permittivity and Born charges with their ground state (8 atoms, 112 k-points, 250-point k-mesh for the density and further k-points of its own for the field's response): 66 s on 16 vCPUs (AMD EPYC).", "pydefect, finite-size charge corrections, 31 runs: 2 to 4 s each on 4 vCPUs, summing to 82 s.", "Its runs, timed or not, include those on the perfect crystal, and the semilocal search for the defect's structures."]}}